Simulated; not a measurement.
{"formula": "Cu2MgGeSe4", "space_group": "I-42m", "property": "effective masses", "method": {"name": "r²SCAN without spin–orbit coupling or phonons, as the bare bands' conductivity masses, averaged over each edge's carriers at 300 K", "program": "The DFT code and BoltzTraP2 26.3.1"}, "notes": ["A carrier's mass is the harmonic mean over directions.", "The distance to the next band is the least at one k-point, among the states within 0.1 eV of the edge.", "A density-of-states mass gives the effective density of states at 300 K, and can lie under the conductivity mass where a band isn't parabolic.", "Spin–orbit coupling splits a degenerate valence top, and can make the holes' density-of-states mass lighter.", "The remaining notes are on the crystal's structure and ground state.", "r²SCAN puts Cu's and Ag's filled d levels too high, so such a compound's gap is typically 0.6 to 1.1 eV too narrow, and can close."], "caution": "Some of these results are doubtful; see the notes after them.", "structure": {"cell": {"a": 5.719, "c": 11.061}, "sites": [["Cu", "4d", 0, 0.5, 0.25], ["Mg", "2a", 0, 0, 0], ["Ge", "2b", 0, 0, 0.5], ["Se", "8i", 0.2357, 0.2357, 0.3678]], "relaxed_in": "r²SCAN", "starting_structure": "a calculated one, made by putting other elements into a structure from the Materials Project or the Crystallography Open Database and relaxing it with the learned potential PET-OMat"}, "values": {"electron_mass_mₑ": 0.12, "electron_masses_by_direction_mₑ": {"in the ab plane": 0.12, "along c": 0.11}, "electron_density_of_states_mass_mₑ": 0.11, "effective_density_of_conduction_states_at_300_K_per_cm3": 8.8e+17, "conduction_bottom_at": "Γ", "distance_to_the_next_conduction_band_eV": 1.45, "hole_mass_mₑ": 0.74, "hole_masses_by_direction_mₑ": {"in the ab plane": 0.7, "along c": 0.84}, "hole_density_of_states_mass_mₑ": 1.5, "effective_density_of_valence_states_at_300_K_per_cm3": 4.8e+19, "valence_top_at": "Γ", "distance_to_the_next_valence_band_eV": 0.0}, "ground_state": {"method": "r²SCAN", "program": "dft", "energy_above_hull_meV_per_atom": 18, "magnetic_order": "none"}, "notes_on_the_results": {"notes": ["Two bands meet at the valence top.", "The gap of these bands, 0.46 eV, is well under HSE06's with spin–orbit coupling, 1.18, so a light band's mass is probably too light."], "on_the_method": {"known_error": "These bands' gap is far from HSE06's, which our tests don't cover, and a light band's mass can then be off by a factor of two or more."}}, "run_times": {"this_property": ["r²SCAN single point with band energies (8 atoms, 147 k-points, bands at 38 k-points): 17 s on 4 vCPUs (AMD EPYC).", "r²SCAN single point with band energies, 5 runs (8 atoms, 147 k-points): from 14 s (bands at 179 k-points) to 21 s (bands at 320 k-points) on 16 vCPUs (AMD EPYC), summing to 90 s.", "BoltzTraP2, band interpolation and Boltzmann transport (8 atoms, 4 bands, 688 irreducible k-points): 19 s on 4 vCPUs (Intel Xeon).", "Together these used 26 vCPU-minutes."]}}